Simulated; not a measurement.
{"film": "amorphous Ga–Zn oxide (Ga:Zn = 5:1)", "defect": "an oxygen vacancy", "method": "Plane-wave PAW DFT in VASP 6.6.1, with the potentials In_d, Ga_d_GW, Zn, O and H, at 450 eV, in a periodic amorphous cell of about 72 metal atoms, made self-consistent at the one k-point (¼, ¼, ¼). Each run begins with a rough one in PBEsol, which in a charged cell gives a BRMIX warning, as it starts from neutral atoms. Every run is a single point at a structure that r²SCAN relaxed in our DFT code, in a cell that a learned potential had quenched. A defect's structure is a minimum from a search about one site. It needn't be the lowest there, nor its charge the stable one. The cell has one defect for about 100 O, and a uniform background cancels any charge. Its O are matched to the perfect film's by the least movement, which also names any vacant site, and a distance from the defect is from the nearest of that site and its H. r²SCAN and LAK are meta-GGAs, and HSE06 is a screened hybrid. A quadrupole coupling, as NMR sees it, is C_Q = eQV_zz/h, where V_zz is the largest principal value in size of the electric field gradient at the nucleus, with the atoms at rest and no spin. η is that tensor's asymmetry, from 0 to 1, and near 1 the sign of C_Q means little. Q is 2.85783 for ²H, −25.58 for ¹⁷O, 772 for ¹¹⁵In, 107 for ⁷¹Ga and 122 for ⁶⁷Zn, in mb (Pyykkö, Mol. Phys. 116, 1328, 2018), the last good to 8%. The cores are frozen, so their polarisation is left out. The atoms described are any H, any hydroxyl's O, the nearest metal to any H on metal and, where electrons are trapped, the nearby metal or pair of metals whose spheres gain most s electrons in r²SCAN. Beside an H, those must also match the metals that hold the electrons in our DFT code. If that leaves no O or no metal, the most changed one is added, which is that within 4 Å whose 1s level the defect moves most, up or down. In, Ga and Zn count as bonded to O within 2.65, 2.35 and 2.5 Å, and to H within 2.45, 2.2 and 2.25, and H to O within 1.3.", "film's_making": "The film is modelled by 8 cubic, periodic and stoichiometric cells of 174 atoms, with no surface and no hydrogen of their own. A learned potential cooled each from a melt, at 10 K/ps from 1,900 to 700 K, at no pressure. r²SCAN relaxed the cells to zero pressure, though a cube keeps a shear stress of about 1 GPa, and aged them: it put a vacancy (neutral, and +2) or a proton at each O, or a hydride beside each metal atom, relaxed, undid that and relaxed again, and kept any form that was over 0.04 eV lower with no O–O or metal–metal bond. A wider search can still find lower ones. A sputtered or ALD film isn't made so, and its structure may differ.", "known_errors": "Against PySCF's r²SCAN with all electrons in 11 small molecules, the gradients at In, Ga and Zn were on average 10 to 12% too small with the usual potentials, and 2 to 4% with semicore ones, which free the next s and p shells. With either they were about 4% too small at O, and 3% too large at H. In four cells of amorphous InGaZnO₄, semicore potentials raised In's by 10%, Ga's by 9% and Zn's by 4%. No value here is corrected for that. In five defects' cells with the usual potentials, a cutoff of 600 eV or four k-points moved an element's in r²SCAN by under 1% on average. No larger cell was tried, and no second code has repeated a film.", "lab_check": "Against seven measured couplings of Zn, Ga and O in crystalline oxides and hydroxides, r²SCAN's median miss was 20%, which misses our bar of 15%, LAK's 20% and HSE06's 18%. r²SCAN's were 20 to 26% too small at three Ga, 43% at the one Zn, and up to 17% too large at three O. With semicore potentials, which we tried afterwards, its median miss was 18%. We found none at In or H, or in a film.", "series": "Quadrupole couplings: oxygen vacancies in amorphous Ga–Zn oxide (Ga:Zn = 5:1)", "cell": {"name": "cell 4, site 165", "atoms_with_no_defect": "Ga60 Zn12 O102", "side_Å": 12.78, "film's_density_g/cm³": 5.2}, "charge": "+2", "metals_about_the_vacant_site_in_the_perfect_film": "Ga3", "atoms_within_4_Å_of_the_defect_or_described_below,_by_their_numbers_in_this_cell,_xyz_in_Å": "the vacant site: 0.00 0.00 0.00; Ga 40: -0.25 -0.57 1.33; O 159: 1.25 0.42 0.91; O 75: -0.04 -1.86 -0.38; Ga 43: 1.69 0.71 -0.85; O 89: -1.97 -0.17 0.61; O 94: 0.76 0.59 -2.44; Ga 28: -2.31 1.55 -0.08; O 95: 0.63 -2.11 2.04; Ga 32: -1.23 -2.16 -1.69; O 110: -1.14 2.54 1.17; O 73: -1.40 2.35 -1.50; O 162: 1.67 2.56 -0.69; O 153: -0.64 0.27 3.07; O 82: 3.25 -0.38 -0.98; Ga 33: 0.78 -3.30 0.47; O 79: -2.13 -0.86 -2.57; Zn 69: 2.83 1.00 1.98; Ga 0: -0.24 2.10 -3.04; Zn 66: 0.41 3.58 0.87; O 161: 2.64 -2.86 -0.05; Zn 67: -3.47 -1.06 1.51", "nuclei": [{"nucleus": "¹⁷O of atom 153", "is": "the most changed O within 4 Å", "neighbours_(and_how_many_O_each_metal_has)": "Ga at 1.84 Å (4 O), Ga at 1.87 Å (4 O), Ga at 1.97 Å (5 O)", "from_the_defect_Å": 3.14, "in_the_perfect_film": "Ga at 1.89 Å (4 O), Ga at 1.91 Å (4 O), Ga at 1.91 Å (4 O)", "moved_from_there_Å": 0.16, "in_the_perfect_film_in_r²SCAN": {"C_Q_MHz": 6.07, "η": 0.35}, "C_Q_MHz": {"r²SCAN": 6.09, "LAK": 5.76, "HSE06": 6.27}, "η": {"r²SCAN": 0.13, "LAK": 0.12, "HSE06": 0.13}}, {"nucleus": "⁶⁷Zn of atom 67", "is": "the most changed metal within 4 Å", "neighbours": "O at 1.96, 1.96, 2.07 and 2.08 Å; nearest metal Ga at 2.92 Å", "from_the_defect_Å": 3.93, "in_the_perfect_film": "O at 1.94, 1.95, 1.99 and 2.11 Å; nearest metal Ga at 2.83 Å", "moved_from_there_Å": 0.3, "in_the_perfect_film_in_r²SCAN": {"C_Q_MHz": 23.2, "η": 0.8}, "C_Q_MHz": {"r²SCAN": 17.7, "LAK": 18.1, "HSE06": 18.1}, "η": {"r²SCAN": 0.27, "LAK": 0.27, "HSE06": 0.28}}], "other_atoms_within_4_Å": {"columns": "the atom (and its neighbours), its distance from the defect in Å, C_Q in MHz in the perfect film in r²SCAN, the same here in r²SCAN, LAK and HSE06, and η here in r²SCAN", "rows": ["Ga 40 (5 O, was 4 O) 1.47 -14.7 -15.6 -15.7 -16.1 0.48", "O 159 (Ga2Zn) 1.61 4.01 6.16 5.82 6.33 0.21", "O 75 (Ga3) 1.90 4.48 4.41 4.12 4.60 0.44", "Ga 43 (4 O) 2.02 12.2 24.3 24.2 24.9 0.47", "O 89 (Ga2Zn) 2.07 6.14 6.33 6.05 6.47 0.36", "O 94 (Ga3) 2.63 5.31 4.68 4.43 4.82 0.40", "Ga 28 (5 O, was 4 O) 2.79 -13.0 -14.1 -14.4 -14.6 0.58", "O 95 (Ga3) 3.00 5.75 6.20 5.84 6.38 0.26", "Ga 32 (4 O) 3.01 27.0 -22.6 -22.5 -23.5 0.07", "O 110 (Ga2Zn) 3.02 5.75 4.95 4.69 5.09 0.56", "O 73 (Ga3) 3.12 4.83 5.97 5.68 6.14 0.34", "O 162 (Ga2Zn) 3.14 4.18 4.18 3.94 4.32 0.17", "O 82 (Ga3) 3.41 4.43 3.89 3.70 4.01 0.96", "Ga 33 (5 O) 3.42 -20.5 8.8 8.8 9.1 0.40", "O 79 (Ga2Zn) 3.45 4.85 5.10 4.78 5.30 0.47", "Zn 69 (4 O) 3.59 37.5 8.8 8.8 8.7 0.94", "Ga 0 (5 O) 3.71 -14.7 19.3 19.4 20.0 0.55", "Zn 66 (4 O) 3.71 45.1 38.3 39.1 38.8 0.91", "O 161 (Ga3) 3.89 -4.35 5.11 4.84 5.27 0.18"]}, "run_times": ["r²SCAN ground state, with core levels and field gradients, in VASP, 2 runs (173 to 174 atoms): 527 to 1,061 s each on 16 vCPUs (AMD EPYC, Intel Xeon).", "LAK ground state, with core levels and field gradients, in VASP (173 atoms): 637 s on 16 vCPUs (AMD EPYC).", "HSE06 ground state, with core levels and field gradients, in VASP (173 atoms): 3,140 s on 16 vCPUs (Intel Xeon)."]}